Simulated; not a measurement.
{"formula": "Li2VP2O7", "space_group": "P-1", "property": "refractive index and optical absorption", "method": {"name": "r²SCAN+U by independent particles, moved to HSE06's gap, without excitons, local fields, phonons or spin–orbit coupling", "program": "dft", "known_error": "We have no test on magnets, and in our tests on 54 other crystals with direct gaps over 1.2 eV, it missed the refractive index measured below the gap by 3% on average."}, "notes": ["In a magnet one shift for all transitions is crude, and those within an ion's own shell, which colour many such crystals, are missing.", "The onsets share the error of HSE06's gap. In our tests on seven magnetic oxides of Ti or V, HSE06's gap was 0.9 to 2.2 eV wider than the measured one.", "The remaining notes are on the crystal's structure and ground state.", "In our tests on oxides, the gap in r²SCAN with a U missed measured ones by 0.5 eV on average, and was about as often too wide as too narrow.", "r²SCAN+U can choose the wrong magnetic order, or give one to a crystal that really has none."], "caution": "The crystal's structure or ground state is in some doubt; see the notes after the results.", "values": {"refractive_index_at_long_wavelengths": 1.63, "electronic_permittivity": 2.67, "refractive_index_at_589_nm": 1.65, "refractive_index_at_589_nm_by_polarisation": {"at 30° from b": 1.64, "at 16° from a": 1.65, "at 55° from c": 1.65}, "birefringence_at_long_wavelengths": 0.019, "birefringence_at_589_nm": 0.019, "abbe_number": 70, "onset_of_direct_absorption_at_1_per_μm_eV": 5.7, "onset_above_band_gap_eV": 1.41, "onset_of_direct_absorption_at_10_per_μm_eV": 8.13, "direct_absorption_at_589_nm_per_μm": 0, "efficiency_of_an_ideal_solar_cell_0.5_μm_thick_by_direct_absorption_percent": 0.0}, "structure": {"cell": {"a": 4.991, "b": 6.904, "c": 8.271, "alpha": 67.71, "beta": 86.86, "gamma": 87.3}, "sites": [["Li", "2i", 0.2079, 0.1699, 0.5046], ["Li", "2i", 0.2776, 0.2077, 0.937], ["V", "2i", 0.2553, 0.7768, 0.7773], ["P", "2i", 0.2163, 0.55, 0.1978], ["P", "2i", 0.2838, 0.891, 0.3171], ["O", "2i", 0.0749, 0.4783, 0.8305], ["O", "2i", 0.1159, 0.0502, 0.176], ["O", "2i", 0.209, 0.8885, 0.4984], ["O", "2i", 0.2024, 0.6602, 0.3398], ["O", "2i", 0.3644, 0.7009, 0.0375], ["O", "2i", 0.3679, 0.3449, 0.2885], ["O", "2i", 0.4143, 0.0884, 0.7264]], "relaxed_in": "r²SCAN+U (U = 1 eV on V)", "starting_structure": "a calculated one from the Materials Project"}, "ground_state": {"method": "r²SCAN+U", "program": "dft", "energy_above_hull_meV_per_atom": 36, "magnetic_order": "antiferromagnetic"}, "notes_on_the_results": {"notes": ["Every transition is moved up by 0.96 eV, which makes the least direct gap 4.31 eV, as in HSE06. That is also its band gap, to within 0.02 eV.", "The transition across r²SCAN+U's least direct gap is forbidden or nearly so: its Kane energy 2|p|²/m is under 0.01 eV. No transition at that point up to 3.0 eV higher has a mean Kane energy of 1 eV.", "Direct absorption that is under 1 per μm, but can still matter in a thick piece, begins at the least direct gap of 4.31 eV.", "Some polarisation reaches 1 per μm at 5.68 eV, and at 5.79 eV all of them do, a spread of 0.11 eV. The first polarisation lies at 50° from c and the last at 16° from b, 82° apart.", "Up to 11 eV, the mean ε₂, smoothed by 0.1 eV, has a peak of 2.4 at 9.9 eV.", "The remaining notes are on the crystal's structure and ground state.", "Another structure of this formula, one from the Materials Project in space group P2_1, lies 9 meV per atom below the crystal."]}, "run_times": {"this_property": ["HSE06 single point with band energies (48 atoms, 12 k-points, bands at 7 k-points, spin-polarised): 2.1 min on 16 vCPUs (Intel Xeon).", "r²SCAN+U single point with independent-particle optics (48 atoms, 80 k-points, 285 bands, k·p interpolation between the k-points, spin-polarised): 5.2 min on 16 vCPUs (Intel Xeon).", "r²SCAN+U single point with independent-particle optics (48 atoms, 80 k-points, 1 k-point for the optics, 90 empty bands, spin-polarised): 4.8 min on 16 vCPUs (Intel Xeon).", "Together these used 3.2 vCPU-hours."]}}